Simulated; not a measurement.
{"formula": "YMg3Ni8", "space_group": "R3m", "property": "optical response and colour of a metal", "method": {"name": "r²SCAN", "program": "dft", "known_error": "In our tests on 21 metals, its reflectance near 633 nm missed the measured one by 4 percentage points in the median, but by 19 to 28 in copper, TiN and AuAl₂, and in an earlier test by 38 in VN."}, "notes": ["The spectrum is that of independent particles, without local fields or spin–orbit coupling. The free electrons' damping isn't calculated, but taken as 0.1 eV. The transitions between bands are smeared by 0.1 eV, and their lifetimes, which would smooth peaks and dips, are left out.", "A reflectance is a flat surface's at normal incidence, and the colour is that of its mirror reflection in daylight. They and ε are means over polarisations. The film is free-standing and has that mean ε, and the sunlight is AM1.5G. The sphere is far smaller than the wavelength, and a value for a range is a mean over photon energy.", "The lowest plasmon is taken as the first energy at which ε₁ rises through zero with an ε₂ under 2, or under 5 if that zero is sharp. The strongest peak of energy loss can lie far higher. Over 8 eV ε₁ often grazes zero, so the plasmon can be many eV wide, and another zero could have counted. Its energy hasn't been tested against measurement."], "caution": "The crystal's structure or ground state is in some doubt; see the notes after the results.", "values": {"unscreened_plasma_energy_of_free_electrons_eV": 3.43, "least_unscreened_plasma_energy_over_polarisations_eV": 3.16, "polarisation_of_plasmon_and_onset": "across c", "lowest_plasmon_eV": 10.59, "interband_onset_eV": null, "reflectance_percent": {"450 nm": 50, "550 nm": 61, "633 nm": 63, "650 nm": 63}, "permittivity_at_633_nm": {"ε1": -8.6, "ε2": 17}, "interband_ε2": {"0.5 eV": 105, "0.75 eV": 52, "1 eV": 38, "1.25 eV": 32, "1.5 eV": 25, "2 eV": 17, "3 eV": 9.1, "5 eV": 6.7}, "plasmonic_quality_−ε1/ε2_at_633_nm": 0.5, "colour_CIELAB": {"L*": 82, "a*": -2, "b*": 10, "C*": 10}, "sunlight_absorbed_by_an_opaque_piece_percent": 35, "daylight_through_a_10_nm_film_percent": 29, "width_of_hyperbolic_range_eV": 0.0, "absorption_of_a_small_sphere_in_water_um2_per_um3": {"400 to 700 nm": 22, "700 to 1350 nm": 4.7}, "mean_interband_ε2_from_800_to_2500_nm": 45}, "structure": {"cell": {"a": 4.835, "c": 23.83}, "sites": [["Y", "3a", 0, 0, 0], ["Mg", "3a", 0, 0, 0.1281], ["Mg", "3a", 0, 0, 0.4974], ["Mg", "3a", 0, 0, 0.6175], ["Ni", "3a", 0, 0, 0.311], ["Ni", "3a", 0, 0, 0.8119], ["Ni", "9b", 0.1665, 0.8335, 0.397], ["Ni", "9b", 0.1681, 0.8319, 0.8936]], "relaxed_in": "r²SCAN", "starting_structure": "a calculated one from the Alexandria database"}, "ground_state": {"method": "r²SCAN", "program": "dft", "energy_above_hull_meV_per_atom": 15, "magnetic_order": "none", "kind_of_order_is_decided_in_this_method": false}, "notes_on_the_results": {"notes": ["The free electrons' plasma energy is 3.43 eV (3.6 across c and 3.2 along c). The plasmon is given for light polarised across c, where the crystal conducts best. That polarisation's ε₁ first rises through zero at 3.34 eV, but with an ε₂ of 8.8 that is too damped to count as a plasmon. The lowest zero that is sharp, or has little loss, is the plasmon at 10.59 eV.", "Up to 8 eV, the mean ε₂ of the transitions between bands has a local peak of 11 at 4.4 eV. For light polarised across c, the ε₂ of the transitions between bands is already over 1 at 0.3 eV, the lowest energy that is looked at, so no onset is given. A clear window, in which it stays under 1 just above the plasmon, is looked for only where the plasmon lies under 5 eV.", "The absorption of a small sphere of it in water has no strong, clear peak between 0.5 and 5 eV, but rises to 80 μm² per μm³ by 5 eV. The sphere's plasmon needs ε₁ near −3.5 and a small ε₂.", "From 3.35 eV to 3.50 eV, ε₁ is negative for one polarisation and positive for another. But to count as hyperbolic it has to be larger in size than ε₂ in both, and no such range is 0.05 eV wide. Within that stretch it comes nearest at 3.40 eV, where ε is 0.13 + 9.2i across c and −0.30 + 9.5i along c.", "The remaining notes are on the crystal's structure and ground state.", "The magnetic order is undecided, since the lowest states are too close to rank with confidence."]}, "run_times": {"this_property": ["r²SCAN single point with independent-particle optics (12 atoms, 392 k-points, 190 bands, k·p interpolation between the k-points): 3.1 min on 4 vCPUs (AMD EPYC)."]}}